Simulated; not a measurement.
{"reaction": "NbO(OH)3 → NbO(OH)2 + OH", "what": "Loss of OH from trihydroxooxoniobium as a radical, in the gas", "ligands": {"OH": "hydroxo"}, "about": "Each species is calculated as one uncharged molecule in vacuum, in its lowest form found, whatever its form in a real solid, liquid or vapour. Molecules are chosen to fill series, and some have never been made.", "series": ["Loss of OH from MO(OH)3 as a radical, in the gas", "Loss of X from Nb(O)X3 as a radical, in the gas"], "method": {"program": "The DFT code, in Gaussian basis sets, with all electrons and scalar relativity (X2C).", "structures": "Shapes, conformers and spins were searched with the learned potential OrbMol-v2. The lowest few of each spin were then relaxed in PBE0-D3(BJ), which also gave the harmonic vibrations. That used x2c-TZVPPall on C and H, and the energies' basis on other atoms.", "energies": "Single points on those structures, each with a search for lower electronic states, in x2c-TZVPPall (quadruple zeta from K on) with added diffuse functions, and with no counterpoise correction. Open shells are unrestricted, and so is a singlet where that lowers it. Each species has the spin that is lowest in ωB97M-V, which is the main method. ωB97M(2) is a double hybrid. Its second-order term can fail badly for a partly filled d shell, above all in the first row.", "CCSD(T)": "On restricted Hartree–Fock orbitals, in x2c-TZVPPall, plus MP2's change on going to x2c-QZVPPall with added diffuse functions. Hf to Hg instead have cc-pwCVTZ-PP and cc-pwCVQZ-PP, with core potentials. The valence is correlated, with any shells just under it, and the rest is frozen. It isn't extrapolated to a complete basis.", "thermal_terms": "An ideal gas at 1 bar, of rigid rotors with PBE0-D3(BJ)'s unscaled harmonic vibrations. The entropy of modes under about 100 cm⁻¹ is damped by Grimme's formula. Only one conformer counts, so entropies and free energies of floppy molecules are rough. All the methods share these terms, and the spin–orbit shift.", "charges_and_bond_orders": "Intrinsic charges and spin populations come from the DFT code's own form of intrinsic atomic orbitals, and bond orders are Wiberg–Mayer indices in similar orbitals.", "spin_orbit_coupling": "Its shift is that of self-consistent two-component PBE0, in a triple-zeta basis with spin–orbit core potentials on heavy atoms. A light degenerate radical has its first-order lowering instead, and a free F, Cl or Br atom has its hydride's shift plus that lowering (an atom's from the DFT code's built-in PBE atom)."}, "check_against_measurements": "This reaction counts as unchecked, as the check had too few cases like it. On 30 measured transition metals' bond enthalpies (nearly all to F, Cl or methyl, and none of them to Zr or Hf), ωB97M-V is off by a mean of 18 kJ/mol (4.8%), and passes the marks that were set beforehand.", "check_of_the_search": "Of 139 random reactions that were searched again, with 2.5 times the effort and other random starts, 0 of 263 species and 2 of 32 saddles came out over 4 kJ/mol lower. The largest fall in a barrier was 41 kJ/mol (13%). The reaction enthalpies moved by a mean of 0.1 kJ/mol (0.04%). That leaves out 1 whose repeat hadn't ended.", "products_less_reactants": {"enthalpy_at_298_K_kJ_per_mol": {"ωB97M-V": 495.6, "PBE0-D3(BJ)": 489.1, "r²SCAN-D4": 496.8, "ωB97M(2)": 498.7, "CCSD(T)": 496.0}, "agreement": "The 5 values agree on its sign. They span 10 kJ/mol, or 2% of ωB97M-V's.", "its_parts_kJ_per_mol": {"ωB97M-V electronic energy": 505.3, "spin–orbit shift": -0.9, "PBE0-D3(BJ) zero-point energy": -13.9, "heating to 298 K": 5.1}, "PBE0-D3(BJ)_entropy_at_298_K_J_per_mol_K": 171, "ωB97M-V_Gibbs_energy_at_1_bar_kJ_per_mol": {"298 K": 445, "500 K": 411, "700 K": 378}, "D3(BJ)_dispersion's_part_of_PBE0's_value_kJ_per_mol": 4.2}, "the_broken_bond_in_PBE0-D3(BJ)": {"ligand": "OH", "distances_Å": {"Nb–O": 1.903}, "bond_order": 0.92, "relaxed_force_constant_N_per_m": 373, "ligand's_intrinsic_charge_e": -0.39, "ligand's_Bader_charge_e": -0.6, "electronic_energy_to_part_the_unrelaxed_fragments_kJ_per_mol": 514, "their_relaxation_afterwards_kJ_per_mol": {"the rest": -15, "the ligand": -1}}, "ceilings_on_the_rate": {"method": "A rough ceiling, as no path was searched: the equilibrium constant, times the rate at which the two products would rejoin if every collision of hard spheres 5 Å across did so, and at most kT/h. A barrier to rejoining, a change of spin or the need to line up makes the real rate lower, perhaps by powers of ten. It's the forward rate alone, in the high-pressure limit, so a small molecule at a reactor's pressure can be far slower, and a surface far faster. The rates aren't checked against measurements, and an error of 10 kJ/mol changes one 8-fold at 300 °C. The methods share their entropies, whose error can be tenfold too, and isn't in the spread.", "200 °C": {"log10_of_the_rate_per_s": {"ωB97M-V": -35.9, "PBE0-D3(BJ)": -35.2, "r²SCAN-D4": -36.0, "ωB97M(2)": -36.2, "CCSD(T)": -35.9}, "spread_across_methods_in_powers_of_ten": 1.1, "in_ωB97M-V": {"set_by": "the products' parting", "ΔH_kJ_per_mol": 495, "log10_of_the_prefactor_of_exp(−ΔH/RT)_per_s": 18.8}}, "300 °C": {"log10_of_the_rate_per_s": {"ωB97M-V": -26.4, "PBE0-D3(BJ)": -25.8, "r²SCAN-D4": -26.5, "ωB97M(2)": -26.7, "CCSD(T)": -26.4}, "spread_across_methods_in_powers_of_ten": 0.9, "in_ωB97M-V": {"set_by": "the products' parting", "ΔH_kJ_per_mol": 494, "log10_of_the_prefactor_of_exp(−ΔH/RT)_per_s": 18.6}}, "400 °C": {"log10_of_the_rate_per_s": {"ωB97M-V": -19.8, "PBE0-D3(BJ)": -19.3, "r²SCAN-D4": -19.9, "ωB97M(2)": -20.0, "CCSD(T)": -19.8}, "spread_across_methods_in_powers_of_ten": 0.7, "in_ωB97M-V": {"set_by": "the products' parting", "ΔH_kJ_per_mol": 493, "log10_of_the_prefactor_of_exp(−ΔH/RT)_per_s": 18.5}}}, "species": [{"species": "NbO(OH)3", "name": "trihydroxooxoniobium", "formula": "H3NbO4", "spin": "singlet", "starts_relaxed": {"by the learned potential": 32, "by DFT, until clearly higher": 3}, "in_PBE0-D3(BJ)": {"bonds_to_the_centre": [{"ligand": "O", "count": 1, "distances_Å": {"Nb–O": 1.692}, "bond_order": 1.99, "relaxed_force_constant_N_per_m": 826, "ligand's_intrinsic_charge_e": -0.6}, {"ligand": "OH", "count": 3, "distances_Å": {"Nb–O": 1.903}, "bond_order": 0.92, "relaxed_force_constant_N_per_m": 373, "ligand's_intrinsic_charge_e": -0.39}], "angles_degrees": {"O–Nb–O": [109, 110]}, "centre's_charge_e": {"intrinsic": 1.77, "Bader": 2.74}, "dipole_moment_D": 0.5, "highest_filled_level_eV": -9.36, "orbital_gap_eV": 8.53, "zero_point_energy_kJ_per_mol": 111.8, "entropy_at_298_K_J_per_mol_K": 344, "strongest_harmonic_infrared_bands_[cm⁻¹,km/mol]": [[350, 359], [537, 268], [725, 358], [1029, 196], [3938, 540]], "atoms_Å": "Nb 0.000 0.000 0.000; O -1.050 -0.886 -0.987; O -0.950 0.635 1.521; H -1.873 0.504 1.740; O 0.693 1.476 -0.981; H 0.511 1.722 -1.887; O 1.430 -1.121 0.565; H 1.580 -2.041 0.353"}}, {"species": "NbO(OH)2", "name": "dihydroxooxoniobium", "formula": "H2NbO3", "spin": "doublet", "⟨S²⟩_in_ωB97M-V": 0.753, "starts_relaxed": {"by the learned potential": 32, "by DFT, until clearly higher": 5}, "in_PBE0-D3(BJ)": {"bonds_to_the_centre": [{"ligand": "O", "count": 1, "distances_Å": {"Nb–O": 1.693}, "bond_order": 2.02, "relaxed_force_constant_N_per_m": 803, "ligand's_intrinsic_charge_e": -0.6}, {"ligand": "OH", "count": 2, "distances_Å": {"Nb–O": 1.905}, "bond_order": 0.95, "relaxed_force_constant_N_per_m": 360, "ligand's_intrinsic_charge_e": -0.4}], "angles_degrees": {"O–Nb–O": [117, 121]}, "centre's_charge_e": {"intrinsic": 1.4, "Bader": 2.21}, "centre's_intrinsic_spin_population": 1.04, "dipole_moment_D": 1.15, "highest_filled_level_eV": -5.88, "orbital_gap_eV": 3.72, "zero_point_energy_kJ_per_mol": 75.4, "entropy_at_298_K_J_per_mol_K": 332, "strongest_harmonic_infrared_bands_[cm⁻¹,km/mol]": [[399, 208], [511, 148], [730, 184], [1016, 207], [3941, 369]], "atoms_Å": "Nb 0.000 0.000 0.000; O -0.390 -1.345 -0.952; O 1.525 1.013 -0.526; H 2.140 0.941 -1.255; O -1.425 0.806 0.974; H -2.362 0.626 1.036"}}, {"species": "OH", "name": "hydroxyl radical", "formula": "HO", "smiles": "[OH]", "spin": "doublet", "⟨S²⟩_in_ωB97M-V": 0.753}], "run_times": ["search over shapes, conformers and spins, with the learned potential OrbMol-v2, 3 runs (2 to 8 atoms): 14 to 67 s each on 4 vCPUs (AMD EPYC, Intel Xeon).", "PBE0-D3(BJ) relaxations and vibrations, in the DFT code, 3 runs (2 to 8 atoms): 5 to 670 s each on 4 vCPUs (AMD EPYC).", "single points in four functionals, with PBE0's charges and bond orders, in the DFT code, 3 runs (2 to 8 atoms): 8 to 126 s each on 4 vCPUs (AMD EPYC).", "PBE0 single points without and with spin–orbit coupling, in the DFT code, 3 runs (2 to 8 atoms): 4 to 29 s each on 4 vCPUs (AMD EPYC).", "CCSD(T) in a triple-zeta basis, and MP2 in a quadruple-zeta one, in the DFT code, 2 runs (6 to 8 atoms): 65 to 142 s each on 8 vCPUs (AMD EPYC).", "CCSD(T) in a triple-zeta basis, and MP2 in a quadruple-zeta one, in the DFT code (2 atoms): 3 s on 4 vCPUs (AMD EPYC).", "PBE0-D3(BJ) single points of the two unrelaxed fragments, in the DFT code (6 atoms): 8 s on 4 vCPUs (AMD EPYC)."]}